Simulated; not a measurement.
{"formula": "FeVSbO6", "space_group": "P4_2nm", "property": "dielectric response", "method": {"name": "r²SCAN+U (U = 2.5 eV on Fe and 1 eV on V) finite displacements for the vibrations and the Born charges, by forces and Berry phases, and HSE06 perturbation theory for the electronic permittivity, at 0 K, in its magnetic order", "program": "dft", "known_error": "In our tests of this method on magnetic insulators in which HSE06 gave a value, most of them with a U, the electronic permittivity was typically 5% from the measured one (12 crystals, whose mean errors reached 10%), and the static one typically 7% (15, many measured at room temperature, whose mean errors reached 21%)."}, "notes": ["Perturbation theory here doesn't take r²SCAN with spin, so the electronic permittivity is HSE06's, on the same structure.", "The indices and the reflectance, at normal incidence, hold well below the gap and above the vibrations, and the polarisability is by Clausius and Mossotti's relation. A single permittivity is a mean over directions, and the single index and the reflectance follow from the mean electronic permittivity. The principal indices are listed lowest first, and the birefringence is their spread.", "Tensors have x along a and y in the plane of a and b, and a Born tensor is that of the atom at its site's listed position, with a row for each direction of the field. An element's sites are numbered in the structure's order.", "The listed frequencies are harmonic, at Γ and transverse, with each degenerate set given once. Stability away from Γ wasn't calculated.", "The static permittivity is for a cell that keeps its shape, so it leaves out any part from a piezoelectric strain.", "The values leave out spin–orbit coupling.", "The remaining notes are on the crystal's structure and ground state.", "In our tests on oxides, the gap in r²SCAN with a U missed measured ones by 0.5 eV on average, and was about as often too wide as too narrow.", "r²SCAN+U can choose the wrong magnetic order, or give one to a crystal that really has none."], "values": {"static_permittivity": 34.5, "electronic_permittivity": 5.46, "ionic_permittivity": 29.1, "refractive_index": 2.34, "principal_refractive_indices": [2.295, 2.295, 2.414], "birefringence": 0.119, "reflectance_below_the_gap": 0.16, "electronic_polarisability_Å3_per_formula_unit": 13.7, "static_permittivity_tensor": [[41.7, 0, 0], [0, 41.7, 0], [0, 0, 20.2]], "electronic_permittivity_tensor": [[5.27, 0, 0], [0, 5.27, 0], [0, 0, 5.83]], "born_charges_e": [{"site": "Fe", "mean": 4.2, "tensor": [[4.04, -0.48, 0], [-0.48, 4.04, 0], [0, 0, 4.52]]}, {"site": "V", "mean": 5.8, "tensor": [[5.73, -1.65, 0], [-1.65, 5.73, 0], [0, 0, 5.93]]}, {"site": "Sb", "mean": 5.56, "tensor": [[5.52, -0.42, 0], [-0.42, 5.52, 0], [0, 0, 5.64]]}, {"site": "O1", "mean": -2.44, "tensor": [[-2.26, -0.87, -0.44], [-0.87, -2.26, -0.44], [-0.49, -0.49, -2.82]]}, {"site": "O2", "mean": -2.53, "tensor": [[-2.34, -0.91, 0.31], [-0.91, -2.34, 0.31], [0.47, 0.47, -2.91]]}, {"site": "O3", "mean": -2.81, "tensor": [[-3.05, -1.73, -0.13], [-1.73, -3.05, -0.13], [-0.04, -0.04, -2.31]]}], "infrared_active_frequencies_cm-1": [119, 140, 212, 250, 293, 295, 304, 307, 357, 363, 393, 427, 457, 499, 518, 542, 571, 578, 612, 631, 723, 744], "permittivity_that_each_adds": [1.41, 6.71, 12.1, 0.03, 0.65, 0.49, 0.3, 0.91, 0.29, 0.23, 4.02, 0.18, 0.06, 0.48, 0.01, 0.08, 0.02, 0.35, 0.0, 0.69, 0.0, 0.01], "other_optical_frequencies_cm-1": [142, 164, 219, 259, 266, 323, 357, 392, 426, 503, 583, 629, 657, 703, 785], "highest_polar_longitudinal_frequency_cm-1": 802}, "structure": {"cell": {"a": 4.574, "c": 9.153}, "sites": [["Fe", "2a", 0, 0, 0], ["V", "2a", 0, 0, 0.3317], ["Sb", "2a", 0, 0, 0.6643], ["O", "4c", 0.1916, 0.1916, 0.4941], ["O", "4c", 0.1951, 0.1951, 0.1679], ["O", "4c", 0.2044, 0.2044, 0.8276]], "relaxed_in": "r²SCAN+U (U = 2.5 eV on Fe and 1 eV on V)", "starting_structure": "a calculated one from the Materials Project"}, "ground_state": {"method": "r²SCAN+U", "program": "dft", "energy_above_hull_meV_per_atom": 0, "magnetic_order": "antiferromagnetic"}, "notes_on_the_results": {"notes": ["Of the 29.1 that the ions add to the mean permittivity, 12.1 comes from the vibration at 212 cm⁻¹ (kinetic energy 78% O and 11% Fe), 6.71 from that at 140 cm⁻¹ (59% Fe and 33% V) and 4.02 from that at 393 cm⁻¹ (60% O and 34% V). The lowest vibration that adds 0.1 or more is at 119 cm⁻¹ (70% Sb and 14% V), and adds 1.41. The polar vibrations' mean frequency, weighted by what each adds and taken over inverse squares, is 194 cm⁻¹.", "The lowest optical vibration's kinetic energy is 70% Sb and 14% V, and the highest one's 99% O.", "For comparison, the crystal was relaxed again and calculated wholly in PBEsol, with a U of 3.5 eV on Fe and 2.4 eV on V. Its volume there is 0.2% larger. Its gap on the k-mesh is then 1.58 eV. That gives a mean electronic permittivity of 7.12 and a static one of 37.6, with the lowest vibration at 113 cm⁻¹. That relaxation, and any run in PBEsol with phonons or Berry phases, count in this record's times, but not in its values."]}, "run_times": {"this_property": ["r²SCAN+U finite-difference Γ-point phonons with their ground state (36 atoms, 36 k-points, spin-polarised): 9.8 min on 16 vCPUs (Intel Xeon).", "r²SCAN+U single point with Berry-phase polarisation, 22 runs (36 atoms, 5×5×5 k-mesh, spin-polarised): 17 s to 3.5 min each on 16 vCPUs, summing to 35 min.", "HSE06 single point (36 atoms, 16 k-points, spin-polarised): 3.1 min on 16 vCPUs (AMD EPYC).", "HSE06 DFPT permittivity and Born charges with their ground state (36 atoms, 16 k-points, further k-points of its own for the field's response, spin-polarised): 5.2 min on 32 vCPUs (Intel Xeon).", "PBEsol+U single point, 2 runs (36 atoms, 32 k-points, spin-polarised): 22 to 23 s each on 4 vCPUs (AMD EPYC).", "PBEsol+U single point (36 atoms, 100 k-points, spin-polarised): 17 s on 16 vCPUs (AMD EPYC).", "PBEsol+U search for the lowest filling of the orbitals (36 atoms, 9 k-points, spin-polarised, light settings): 35 s on 4 vCPUs (AMD EPYC).", "PBEsol+U relaxation (36 atoms, 32 k-points, spin-polarised, 6 steps): 24 s on 16 vCPUs (AMD EPYC).", "PBEsol+U single point with band energies, 3 runs (36 atoms, 100 k-points, spin-polarised): from 31 s (bands at 14 k-points) to 40 s (bands at 39 k-points) on 16 vCPUs (AMD EPYC), summing to 1.8 min.", "PBEsol+U DFPT Γ-point phonons, permittivity and Born charges with their ground state (36 atoms, 36 k-points, further k-points of its own for the field's response, spin-polarised): 5.8 min on 16 vCPUs (Intel Xeon).", "Together these used 18 vCPU-hours."]}}